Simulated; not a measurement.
{"formula": "NaBaIrF6", "space_group": "P312", "property": "refractive index and optical absorption", "method": {"name": "r²SCAN with spin–orbit coupling, by independent particles, with the shift that would give HSE06's gap without the coupling, and without excitons, local fields or phonons", "program": "dft", "known_error": "In our tests it missed 15 measured gaps of compounds of Tl, Pb or Bi by 0.4 eV on average, mostly too low, and eight refractive indices were 4% too high."}, "notes": ["Each transition is smeared by 0.1 eV, which limits how well an onset is placed.", "If this gap lies between the filled and the empty d levels of Ir, excitations within that shell can absorb light far below it.", "The onsets share the error of HSE06's gap. We have no test on such crystals, and in our tests on nine compounds of Pd, Pt or Ir without moments, none an oxide, fluoride or chloride, HSE06 missed the measured gap by 0.3 eV on average, either way.", "The remaining notes are on the crystal's structure and ground state.", "In our tests on compounds of Rh, Ir, Pd, Pt or Au with oxygen or a halogen, the gap in r²SCAN was typically 30 to 50% narrower than HSE06's, which may itself be too wide.", "With spin–orbit coupling a gap in r²SCAN is usually too narrow, so it needn't be nearer the real one than the gap without."], "caution": "Some of these results are doubtful; see the notes after them.", "values": {"refractive_index_at_long_wavelengths": 1.51, "electronic_permittivity": 2.27, "refractive_index_at_589_nm": 1.52, "refractive_index_at_589_nm_by_polarisation": {"across c": 1.51, "along c": 1.52}, "birefringence_at_long_wavelengths": 0.005, "birefringence_at_589_nm": 0.005, "abbe_number": 70, "onset_of_direct_absorption_at_1_per_μm_eV": 5.2, "onset_above_band_gap_eV": 0.83, "onset_of_direct_absorption_at_10_per_μm_eV": 8.93, "direct_absorption_at_589_nm_per_μm": 0, "efficiency_of_an_ideal_solar_cell_0.5_μm_thick_by_direct_absorption_percent": 0.0}, "structure": {"cell": {"a": 5.61, "c": 5.569}, "sites": [["Na", "1a", 0, 0, 0], ["Ba", "1d", "1/3", "2/3", 0.5], ["Ir", "1e", "2/3", "1/3", 0], ["F", "6l", 0.368, 0.0451, 0.791]], "relaxed_in": "r²SCAN", "starting_structure": "a calculated one from the Alexandria database"}, "ground_state": {"method": "r²SCAN", "program": "dft", "energy_above_hull_meV_per_atom": 51, "magnetic_order": "none"}, "notes_on_the_results": {"notes": ["Every transition is moved up by 1.65 eV, which without the coupling would make the least direct gap 4.76 eV, as in HSE06. The coupling narrows r²SCAN's least direct gap by 0.37 eV, to 2.73 eV, which the shift makes 4.38 eV. It narrows r²SCAN's band gap by 0.36 eV, and the same change turns the 4.73 eV in HSE06 into 4.37 eV.", "Direct absorption that is under 1 per μm, but can still matter in a thick piece, begins at the least direct gap of 4.38 eV.", "Some polarisation reaches 1 per μm at 4.49 eV, but from 4.62 to 5.16 eV none does, and only at 5.23 eV do they all. By axis, it is first reached at 5.23 eV across c and 4.49 eV along c. In between, the strongest absorption falls back to 0.00 per μm, at 4.91 eV.", "Up to 11 eV, the mean ε₂, smoothed by 0.1 eV, has peaks of 0.22 at 7.9 eV, 3.2 at 9.4 eV and 5.5 at 10.2 eV.", "Without the coupling, by the same functional and shift, absorption would reach 1 per μm at 4.77 eV, which is 0.04 eV above its band gap of 4.73 eV; the index at 589 nm would be 1.52; the Abbe number would be 69.4; a film's efficiency would be 0.0%.", "A weaker band lies below the main absorption, and the onset at 1 per μm may be either's."]}, "run_times": {"this_property": ["HSE06 single point with band energies (9 atoms, 4×4×4 k-mesh, bands at 2 k-points): 24 s on 16 vCPUs (Intel Xeon).", "r²SCAN+SOC single point with band energies (9 atoms, 4×4×4 k-mesh, with a search for the band edges over many further k-points): 10 s on 16 vCPUs (Intel Xeon).", "r²SCAN+SOC single point with independent-particle optics (9 atoms, 96 k-points, 12,000-point k-mesh for the optics, 162 bands): 8.4 min on 16 vCPUs (Intel Xeon).", "r²SCAN single point with independent-particle optics (9 atoms, 96 k-points, 12,000-point k-mesh for the optics, 81 bands): 1.9 min on 16 vCPUs (Intel Xeon).", "r²SCAN single point with independent-particle optics (9 atoms, 5×5×5 k-mesh, 81 bands, k·p interpolation between the k-points): 76 s on 4 vCPUs (Intel Xeon).", "Together these used 3.0 vCPU-hours."]}}